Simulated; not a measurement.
{"formula": "Cu2HgSiS4", "space_group": "I-42m", "property": "Raman spectrum", "method": {"name": "harmonic modes at Γ, from force constants, Born charges and Raman tensors by perturbation theory in r²SCAN, with Placzek's formula for a powder's areas at 532 nm and 300 K, off resonance", "program": "The DFT code, with our own scripts for the modes, their symmetries and their areas", "known_error": "In our tests on 40 insulators, half of 110 measured Raman lines were met within 1.4%, and nine in ten within 7%."}, "notes": ["Strongest means of largest area. Widths aren't calculated, and a narrow line may stand taller.", "Only a few kinds of bond are examined in naming a mode's motion, so it may also stretch others.", "Copper's filled 3d levels lie too high in r²SCAN, which often makes the gap far too narrow, so the electrons' response may be several times too large.", "Stability away from Γ wasn't calculated.", "The values leave out spin–orbit coupling.", "The remaining notes are on the crystal's structure and ground state.", "r²SCAN puts Cu's and Ag's filled d levels too high, so such a compound's gap is typically 0.6 to 1.1 eV too narrow, and can close."], "caution": "Some of these results are doubtful; see the notes after them.", "structure": {"cell": {"a": 5.467, "c": 10.276}, "sites": [["Cu", "4d", 0, 0.5, 0.25], ["Hg", "2a", 0, 0, 0], ["Si", "2b", 0, 0, 0.5], ["S", "8i", 0.2167, 0.2167, 0.3692]], "relaxed_in": "r²SCAN", "starting_structure": "a calculated one from the Alexandria database"}, "values": {"lines_allowed_by_symmetry": 14, "strongest_line_cm-1": null, "strongest_line_percent_of_area": null, "strongest_line_efficiency_1e-9_per_cm_per_sr": null, "total_efficiency_1e-9_per_cm_per_sr": null, "lines": [{"frequency_cm-1": 45, "symmetry": "E", "area_percent_of_strongest": null, "kinetic_energy_and_motion": "Hg 46%, Cu 39%, S 15%"}, {"frequency_cm-1": 56, "symmetry": "B2", "area_percent_of_strongest": null, "kinetic_energy_and_motion": "Hg 56%, Cu 18%, S 16%"}, {"frequency_cm-1": 80, "symmetry": "B1", "area_percent_of_strongest": null, "kinetic_energy_and_motion": "Cu 93%"}, {"frequency_cm-1": 114, "symmetry": "E", "area_percent_of_strongest": null, "kinetic_energy_and_motion": "Cu 88%"}, {"frequency_cm-1": 156, "symmetry": "B2", "area_percent_of_strongest": null, "kinetic_energy_and_motion": "Cu 56%, S 34%"}, {"frequency_cm-1": 164, "symmetry": "E", "area_percent_of_strongest": null, "kinetic_energy_and_motion": "S 45%, Cu 30%, Si 17%"}, {"frequency_cm-1": 257, "symmetry": "E", "area_percent_of_strongest": null, "kinetic_energy_and_motion": "S 89%"}, {"frequency_cm-1": 278, "symmetry": "E", "area_percent_of_strongest": null, "kinetic_energy_and_motion": "S 78%"}, {"frequency_cm-1": 287, "symmetry": "A1", "area_percent_of_strongest": null, "kinetic_energy_and_motion": "S 100%"}, {"frequency_cm-1": 293, "symmetry": "B2", "area_percent_of_strongest": null, "kinetic_energy_and_motion": "S 87%"}, {"frequency_cm-1": 296, "symmetry": "B1", "area_percent_of_strongest": null, "kinetic_energy_and_motion": "S 93%"}, {"frequency_cm-1": 380, "symmetry": "A1", "area_percent_of_strongest": null, "kinetic_energy_and_motion": "S 100%"}, {"frequency_cm-1": 471, "symmetry": "E", "area_percent_of_strongest": null, "kinetic_energy_and_motion": "Si 60%, S 40%; stretches Si–S"}, {"frequency_cm-1": 504, "symmetry": "B2", "area_percent_of_strongest": null, "kinetic_energy_and_motion": "Si 64%, S 36%; stretches Si–S"}], "optical_modes_by_where_symmetry_allows_them": {"Raman": "2A1 + 2B1", "Raman and infrared": "4B2 + 6E", "neither Raman nor infrared": "A2"}, "mean_electronic_permittivity": 8.34}, "ground_state": {"method": "r²SCAN", "program": "dft", "energy_above_hull_meV_per_atom": 0, "magnetic_order": "none"}, "notes_on_the_results": {"notes": ["In r²SCAN the least direct gap is only 0.70 eV, just under our limit of 0.7 eV, below which a response of third order depends strongly on the gap, and may not be converged. So the lines' areas are unsettled, and nothing that rests on them counts as a value.", "Its lines under 50 cm⁻¹ aren't counted among the strongest, in the shares or in the efficiencies. They lie close to the laser's own line, and their areas go nearly as the inverse square of an unsure frequency. As calculated, and in percent of the strongest line above 50 cm⁻¹, the area is 1 at 45 cm⁻¹.", "By the unsettled areas, the line of largest area above 50 cm⁻¹, at 287 cm⁻¹ and of symmetry A1, has an efficiency of 9199 × 10⁻⁹ per cm and steradian, and 43% of the area of all the transverse lines above 50 cm⁻¹. Together, they have 21329 × 10⁻⁹ per cm and steradian.", "In the vibration at 287 cm⁻¹, with the largest move of an atom taken as 0.1 Å, the first-order changes of length include +0.03 Å for Cu–S (2.30 Å long) and −0.09 Å for Hg–S (2.57 Å long).", "With a least direct gap of only 0.70 eV in r²SCAN, the Raman strengths are rough, and in our test a gap of 1.2 eV gave ZnO the wrong strongest line. They grow fast as a gap narrows, so any error in the gap shows in them, and a laser of 2.33 eV that is near the real gap, or above it, gives other strengths, by resonance.", "Polar modes are given at their transverse frequencies, with only the Raman area that is scattered within about 15 cm⁻¹ of those. Their longitudinal and oblique waves scatter at other frequencies, up to 521 cm⁻¹, and are left out of the lines, the total and the shares."]}, "run_times": {"this_property": ["r²SCAN DFPT Γ-point phonons, permittivity and Born charges with their ground state (8 atoms, 245 k-points, 980-point k-mesh for the density and further k-points of its own for the field's response): 65 s on 16 vCPUs (AMD EPYC).", "r²SCAN DFPT Raman tensors and χ⁽²⁾ with their ground state (8 atoms, 5×5×5 k-mesh, 10×10×10 k-mesh for the density and further k-points of its own for the field's response): 6.0 min on 16 vCPUs (AMD EPYC).", "Together these used 1.9 vCPU-hours."]}}